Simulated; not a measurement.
{"formula": "Co2CrGa", "space_group": "Fm-3m", "property": "magnetic ground state among collinear orders", "method": {"name": "r²SCAN", "program": "dft", "known_error": "On metals of V to Ni other than oxides and halides in our tests, it told rightly whether a magnet has a net moment or is an antiferromagnet in 82 of 96, made strong magnets' net moments 14% too large on average, and gave moments to 13 of 22 that have no magnetic order. Its competing phases and elements may have used any of our builds. Put on one zero, their energies agreed within 0.13 meV per atom in nine of ten, but about one magnetic run in fifty ended in another state."}, "notes": ["The moments are spins alone, and a site's is that within a sphere whose radius is about 0.4 of its atom's shortest bond.", "The polarisation is averaged over about 0.1 eV.", "Moments that are too large can reverse the polarisation's sign, as they do in iron.", "r²SCAN puts the magnetic metals Cr, Fe and Co too low in energy beside many of their compounds, so one that has been made can seem unstable, most of all where that element is among its competing phases.", "In our tests r²SCAN made most magnetic metals' net moments too large, a few by over half. A weak moment can be several times too large, and even a large one may not be real."], "caution": "Some of these results are doubtful; see the notes after them.", "values": {"magnetic_order": "ferromagnetic", "kind_of_order_is_decided_in_this_method": true, "net_moment_μB_per_formula_unit": 3.1, "magnetisation_T": 0.79, "site_moments_μB": {"Co": 0.85, "Cr": 1.65, "Ga": -0.07}, "spin_polarisation_at_fermi_level_percent": 66, "list_of_orders": [{"order": "parallel spins", "energy_meV_per_magnetic_atom": 0}, {"order": "spins opposed in 1/4 of the Co–Cr pairs at 2.46 Å and 1/3 of the Co–Co pairs at 2.84 Å (1.2 μB on Co and 2.1 μB on Cr)", "energy_meV_per_magnetic_atom": 24}, {"order": "spins opposed in 1/4 of the Co–Cr pairs at 2.46 Å and half of the Co–Co pairs at 2.84 Å (1.1 μB on Co and 2.2 μB on Cr)", "energy_meV_per_magnetic_atom": 34}, {"order": "Co opposed to Cr (spins opposed in all of the Co–Cr pairs at 2.46 Å and none of the Co–Co pairs at 2.84 Å) (1.1 μB on Co and 2.3 μB on Cr)", "energy_meV_per_magnetic_atom": 132}]}, "measured": ["The measured net moment is 3.01 μB per formula unit, at 4.2 K, from magnetisation curves, on a quenched specimen (Umetsu et al., Physical Review B, 2005).", "A measured moment includes the orbital part, which a calculation without spin–orbit coupling leaves out.", "Measured: saturation moment per atom 0.752 μB (spontaneous moment from magnetization).", "Measured: saturation moment per atom 0.752 μB (L2_1 Heusler).", "Measured: saturation moment per atom 0.752 μB (at 4.2 or 5 K)."], "structure": {"cell": {"a": 5.674}, "sites": [["Co", "8c", 0.25, 0.25, 0.25], ["Cr", "4a", 0, 0, 0], ["Ga", "4b", 0.5, 0.5, 0.5]], "relaxed_in": "r²SCAN", "starting_structure": "a measured one from the Crystallography Open Database"}, "ground_state": {"method": "r²SCAN", "program": "dft", "energy_above_hull_meV_per_atom": 35}, "notes_on_the_results": {"notes": ["By their coarse meshes of k-points, the list's energies can be several meV off.", "Its volume ends 7% smaller than in the measured structure from which it began, which is beyond the usual error.", "This is the lowest state found from 14 collinear starts. The list's distances and energies, per Co or Cr atom, are from rougher runs with fewer k-points, on the structure relaxed from parallel spins. With the two compared states relaxed and with the full k-points, the best other state lies 5.5 meV per Co or Cr atom higher. The best other state turns over less often than the simplest orders do, as with two layers up and two down, or unevenly, as with one spin in four. Against parallel spins, the lowest of the simplest lies at +19.8 meV per Co or Cr atom with the full k-points. The list leaves out further states, from +39 up.", "The best other state, which lay at +24 meV per Co or Cr atom in the rougher runs, has relaxed into a structure that differs from the ground state's by a strain of up to 3.2% and shifts of up to 0.05 Å. A start with parallel spins that is relaxed from there reaches no clearly lower form.", "It isn't a half-metal: the minority spin has a gap of 1.13 eV, but the Fermi level lies 0.27 eV below it."]}}